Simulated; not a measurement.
{"compound": "Zr(C13H14Si)(NMe2)2", "formula": "C17H26N2SiZr", "g_per_mol": 377.7, "ligands_with_charges_guessed_from_their_bond_lengths": {"C13H14Si": "c1c[cH-]c([Si]2(c3cc[cH-]c3)CCC2)c1, bound by 10 C", "NMe2": "C[N-]C, bound by 1 N"}, "crystal": "The start is a measured structure (at 223 K, Peckham et al., 2001, doi:10.1021/om001023p; COD 4077259). As it's used here, it's in P-1 and is made of molecules, with 2 C17H26N2SiZr in a primitive cell.", "method": "Plane-wave PAW DFT in VASP 6.6.1, at 520 eV, without spin–orbit coupling. rev-vdW-DF2 relaxed the crystal, with its cell and in its starting symmetry unless a mode at Γ proved clearly unstable, and the free molecule. r²SCAN-D4, r²SCAN+rVV10 and, in all but the dearest crystals, PBE0-D4 are single points on those structures. The compound is taken to stay this crystal and to evaporate whole: melting, other crystal forms, the loss of a ligand and decomposition weren't calculated, so a value doesn't show that it can be sublimed. Each molecule is in a cube that keeps it over 9 Å from its images, with a dipole correction. The crystal's k-mesh is 2×2×1 for its energies, in a primitive cell of 8.0×8.3×14.4 Å. PBE0's exact exchange is cut off at 7 Å in both phases. No larger or smaller molecule was tried in the vapour. Its vibrations weren't calculated, so it has no vapour pressure, and the crystal's stability is untested.", "known_errors": ["In a check against measurements, rev-vdW-DF2 met our marks for enthalpies and temperatures, but missed our mark for changes between like compounds. They're mostly halides, carbonyls, cyclopentadienyls and β-diketonates, with no amide or alkoxide. Some vibrations, single points and gases' shapes were redone after its first scores.", "On 69 measured crystals the enthalpy's mean error was 13% in rev-vdW-DF2, 13% in r²SCAN-D4, 19% in r²SCAN+rVV10 and 11% in PBE0-D4, with biases of +8%, +3%, +17% and +3%. Part of that is the measurements', as two of one compound differ by 13% on average, in the 39 that have several. In rev-vdW-DF2 the change between 92 like pairs was off by 14 kJ/mol (81% of its mean size), with the right sign in 40 of the 53 changes of 10 kJ/mol or more.", "On 29, the kelvins at which a measured pressure is reached were off by 8%, 12%, 8% and 12%, in that order of methods, and the pressures by a mean 1.0, 1.6, 1.0 and 1.7 powers of ten. For the 16 metal-organics, hypothetical packings included, log10 of the calculated pressure over the measured one averaged +1.2, +1.9, +0.1 and +2.4, and 9 M(acac)3's entropies of sublimation were 12 to 20% too high, which r²SCAN+rVV10's high enthalpies offset.", "Hypothetical packings were off by 24% in 25 enthalpies and 15% in 6 temperatures, in rev-vdW-DF2. The worst temperature, ZrBr4's, was off by -44%.", "A second DFT program, our DFT code, repeated 44 early crystals' static energies on the same structures. It differed by a mean 1.5% in r²SCAN+rVV10, but was always lower in rev-vdW-DF2: by 4 to 7% for compounds with carbon, and by up to 18% for halides.", "In small crystals, 680 eV (six tested) or finer grids (five) moved the static energies by 0.6% at most. Another 3 Å on the least vacuum and the mesh's least repeat (eleven) moved them by up to 0.3%, or 2% in SbI3. A larger cell for the vibrations moved six crystals' entropies by up to 1.6%, and their lowest optical modes by up to 7%, but in 39 whose first cell had forces of over 0.04 eV/Å it moved the entropy by up to 6%, and in 17 of those a low mode by 10 to 58%. ", "For a random 30 early molecules of over 35 atoms, a longer search of the gas's shapes, from another seed, gained at most 0.6 kJ/mol (0.3% of the static energy). "], "spin": {"net_unpaired_electrons": "0", "about": "No other spin of the crystal's own molecule was calculated."}, "sublimation": [{"change": "Zr(C13H14Si)(NMe2)2, crystal → Zr(C13H14Si)(NMe2)2, gas", "static_energy_kJ_per_mol": {"rev-vdW-DF2": 127.6, "r²SCAN-D4": 109.0, "r²SCAN+rVV10": 130.2, "PBE0-D4": 103.9, "range": "26.3 kJ/mol, 22% of their mean size"}, "enthalpy_at_298_K_kJ_per_mol_guessed_as_2RT_less": {"rev-vdW-DF2": 122.7, "r²SCAN-D4": 104.1, "r²SCAN+rVV10": 125.3, "PBE0-D4": 98.9, "range": "26.4 kJ/mol, 23% of their mean size"}}], "parts_of_the_first_static_energy_kJ_per_mol": {"parting_the_rigid_molecules_in_rev-vdW-DF2": 131.7, "their_relaxing_in_the_gas_in_rev-vdW-DF2": -4.0, "the_D4_term_of_r²SCAN-D4": 76.8, "the_D4_term_of_PBE0-D4": 124.2}, "in_rev-vdW-DF2": {"mean_bonds_Å": {"measured": {"Zr–N": 2.107, "Zr–C": 2.625}, "relaxed_crystal": {"Zr–N": 2.1, "Zr–C": 2.581}, "gas": {"Zr–N": 2.098, "Zr–C": 2.583}}, "crystal": {"density_g_per_cm3": 1.48, "short_contacts_between_molecules_Å": {"C···H": 2.71, "H···H": 2.19, "C···C": 3.36}, "space_group": "P-1", "hall_symbol": "-P 1", "cell_Å_and_degrees": [7.972, 8.274, 14.363, 94.573, 98.295, 113.835], "fractional_sites": "Zr 0.4299 0.8025 0.2114; Si 0.6558 0.7005 0.4005; N 0.2884 0.6361 0.0805; N 0.3826 0.0269 0.1831; C 0.1952 0.4435 0.0535; C 0.3388 0.7178 0.9967; C 0.4823 0.2117 0.2273; C 0.1906 0.9919 0.1427; C 0.8934 0.6749 0.5093; C 0.7940 0.8013 0.5251; C 0.7468 0.5278 0.4274; C 0.1239 0.5894 0.2620; C 0.1758 0.7595 0.3148; C 0.7337 0.8655 0.1429; C 0.7667 0.0291 0.1971; C 0.2652 0.5300 0.2917; C 0.3505 0.8069 0.3760; C 0.7154 0.7383 0.2060; C 0.7693 0.0044 0.2939; C 0.4061 0.6629 0.3643; C 0.7409 0.8238 0.3010; H 0.1404 0.3755 0.1125; H 0.2919 0.3888 0.0306; H 0.0768 0.4045 0.9924; H 0.2120 0.6776 0.9403; H 0.4371 0.6755 0.9652; H 0.4037 0.8649 0.0130; H 0.6315 0.2483 0.2529; H 0.4251 0.2407 0.2897; H 0.4704 0.3035 0.1768; H 0.1077 0.8500 0.1125; H 0.1862 0.0721 0.0845; H 0.1188 0.0276 0.1963; H 0.9272 0.6209 0.5735; H 0.0243 0.7461 0.4838; H 0.8854 0.9445 0.5459; H 0.7044 0.7578 0.5784; H 0.6502 0.4151 0.4566; H 0.8067 0.4761 0.3744; H 0.9986 0.5178 0.2073; H 0.0970 0.8405 0.3082; H 0.7242 0.8419 0.0662; H 0.7856 0.1519 0.1685; H 0.2650 0.4032 0.2643; H 0.4298 0.9337 0.4237; H 0.6861 0.5983 0.1853; H 0.7907 0.1060 0.3532"}, "gas": {"Zr(C13H14Si)(NMe2)2": {"search": "The learned potential OrbMol-v2 relaxed 24 shaken starts, with any groups turned, and no other isomer tried. DFT relaxed the shape that it has in the crystal's start, and the potential's lowest. They ended within 0.3 kJ/mol.", "ligand_atoms_at_bonding_distance": "Zr has 10 C and 2 N", "dipole_D": 0.09, "structure_Å": "Zr 0.472 -0.145 -0.590; Si -1.726 0.524 1.894; N 0.844 -1.903 -1.673; N 1.893 1.073 -1.538; C 2.245 -2.270 -1.829; C 0.006 -3.016 -2.071; C 2.690 2.198 -1.091; C 1.914 1.011 -2.993; C -2.661 0.818 4.041; C -2.200 1.939 3.046; C -2.905 -0.378 3.057; C -1.649 -0.184 -2.133; C -1.226 1.162 -2.101; C 1.844 -1.354 1.285; C 2.285 -0.014 1.297; C -2.054 -0.552 -0.819; C -1.353 1.627 -0.766; C 0.471 -1.363 1.647; C 1.190 0.809 1.682; C -1.900 0.580 0.041; C 0.056 -0.024 1.932; H 2.464 -2.542 -2.883; H 2.521 -3.150 -1.206; H 2.908 -1.434 -1.557; H 0.182 -3.294 -3.133; H -1.060 -2.787 -1.954; H 0.220 -3.926 -1.468; H 2.313 3.158 -1.507; H 3.746 2.103 -1.426; H 2.689 2.290 0.002; H 1.502 1.933 -3.459; H 1.337 0.150 -3.363; H 2.955 0.902 -3.365; H -3.535 1.087 4.655; H -1.837 0.571 4.728; H -1.456 2.648 3.432; H -3.064 2.506 2.662; H -3.938 -0.371 2.676; H -2.680 -1.377 3.451; H -1.655 -0.825 -3.012; H -0.847 1.734 -2.945; H 2.442 -2.223 1.020; H 3.289 0.324 1.047; H -2.432 -1.529 -0.516; H -1.076 2.621 -0.414; H -0.163 -2.249 1.697; H 1.211 1.894 1.785"}}}, "run_times": ["r²SCAN single point on a molecule, to choose its spin, in VASP (47 atoms): 104 s on 16 vCPUs (AMD EPYC).", "rev-vdW-DF2 relaxation of a crystal and its cell in VASP (94 atoms): 1,085 s on 16 vCPUs (AMD EPYC).", "single points on a crystal, up to r²SCAN+rVV10, in VASP (94 atoms): 311 s on 16 vCPUs (AMD EPYC).", "single points on a crystal, up to PBE0, in VASP (94 atoms): 1,369 s on 16 vCPUs (AMD EPYC).", "rev-vdW-DF2 single point on a molecule in its crystal's shape, in VASP (47 atoms): 101 s on 16 vCPUs (AMD EPYC).", "a search of a molecule's shapes, with the learned potential OrbMol-v2 (47 atoms): 293 s on 8 vCPUs (AMD EPYC).", "rev-vdW-DF2 relaxation of a molecule in VASP, 2 runs (47 atoms): 1,612 to 2,051 s each on 16 vCPUs (AMD EPYC).", "single points on a molecule, up to r²SCAN+rVV10, in VASP (47 atoms): 473 s on 16 vCPUs (AMD EPYC).", "single points on a molecule, up to PBE0, in VASP (47 atoms): 339 s on 16 vCPUs (AMD EPYC)."]}